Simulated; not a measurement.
{"material": "amorphous In₅₀Ga₂₈Zr₂₂ oxide", "family": "amorphous oxide semiconductors", "design": {"base": "In", "second": "Ga", "second_percent": 28, "third": "Zr", "third_percent": 22, "fourth": null, "fourth_percent": 0}, "nominal_atomic_percent": {"Ga": 10.73, "In": 19.16, "O": 61.69, "Zr": 8.43}, "method": "One cell of this glass, which learned potentials quenched from the melt and DFT then relaxed. One cell's values scatter about the glass's. Springs kept the hot anions from pairing. So fast a quench leaves more disorder than a real glass has, and the composition may really crystallise or unmix. VASP then calculated the cells in r²SCAN+rVV10 at one k-point, without spin. A cell counts as relaxed if no force is over 0.15 eV/Å. A learned potential proposes how the ions follow a strain or a field, and directions in which it slides are pinned. That can leave one cell's modulus a fifth too high. The moduli are Voigt's averages, an upper bound. Neighbours are counted within 1.32 times the cation's usual distance to its three nearest anions, and their means are over the cations. The mean bond length averages each kind of bond's median. The formation energy is from the elements' crystals and molecules, whose runs had their own cutoff and k-meshes, with no correction. The electrons' responses are plain r²SCAN's. The spectrum is of independent electrons on a finer mesh, with the empty bands raised by HSE06's shift. Tauc's line is fitted where α is 30,000 to 200,000 per cm, and no gap is given where it ends well below the cells' lowest transitions. The index is at 633 nm, from ε∞ in a finite field, with that spectrum's dispersion.", "check_against_measurements": {"summary": "Against measurements on dense films and bulk glasses of oxides and oxynitrides, this method's mean error, and its root-mean-square error in a change, were: density 1% low and 5% (45 cases); Young's modulus 18% low and 21% (29 cases); index 1% high and 3% (34 cases); dielectric constant κ 3% low and 37% (76 cases); Tauc gap 13% low and 23% (31 cases, and 1 with no value). Over amorphous materials of all sorts, they were 1% high and 2% for 50 bond lengths, and 1% high and 13% for 53 coordination numbers. No formation energy or thermal conductivity was compared.", "properties": {"density": {"bar": "met", "least_change_taken_as_resolved": "12%"}, "Young's modulus": {"bar": "missed, with an error in a change of 21% (23% among films), against a bar of 11% and 64% for predicting no change", "least_change_taken_as_resolved": "26%"}, "refractive index": {"bar": "missed, with an error in a change of 4.1% among films, against a bar of 3.5% and 19% for predicting no change", "least_change_taken_as_resolved": "7%"}, "dielectric constant κ": {"bar": "missed, with an error in a change of 37% (45% among films), against a bar of 15% and 90% for predicting no change", "least_change_taken_as_resolved": "57%"}, "mean bond length": {"bar": "missed, with an error in a change of 2.7% among films, against a bar of 2% and 22% for predicting no change", "least_change_taken_as_resolved": "4%"}, "mean coordination number": {"bar": "missed, with an error in a change of 13% (15% among films), against a bar of 10% and 69% for predicting no change", "least_change_taken_as_resolved": "17%"}}}, "atoms_in_the_cell": {"Ga": 11, "In": 19, "O": 63, "Zr": 9}, "density_g_per_cm3": 6.125, "youngs_modulus_gpa": 104.199, "mean_coordination": 5.462, "mean_bond_length_angstrom": 2.091, "formation_energy_ev_per_atom": -2.314, "static_dielectric_constant": 16.546, "refractive_index": 2.065, "bulk_modulus_gpa": 109.48, "shear_modulus_gpa": 38.84, "electronic_dielectric_constant": 4.101, "hse06_gap_between_levels_at_gamma_ev": 3.275, "failures": [], "structure_from_the_learned_potential": {"cubic_cell_side_angstrom": 10.928, "positions_angstrom": {"Ga": [[8.673, 4.657, 7.51], [0.906, 2.412, 4.289], [6.563, 5.274, 9.957], [6.338, 6.908, 7.435], [0.96, 5.815, 2.578], [9.51, 5.695, 0.339], [7.34, 8.931, 3.295], [8.778, 8.035, 5.478], [10.308, 10.405, 10.256], [2.96, 1.03, 6.183], [2.976, 9.399, 3.95]], "In": [[0.978, 9.064, 6.622], [10.894, 8.826, 2.914], [9.051, 4.185, 2.782], [4.507, 8.098, 10.194], [9.208, 0.519, 2.153], [8.238, 10.354, 7.42], [1.315, 6.116, 8.514], [5.445, 0.139, 9.172], [3.376, 5.316, 0.173], [6.14, 4.332, 5.262], [5.341, 10.58, 1.83], [5.29, 9.038, 5.595], [8.878, 2.008, 5.287], [5.963, 1.084, 5.632], [10.854, 1.961, 7.553], [1.019, 7.988, 10.91], [5.027, 2.646, 0.068], [9.429, 7.723, 8.546], [7.856, 8.694, 0.302]], "O": [[5.89, 10.027, 3.73], [2.272, 10.528, 7.192], [4.715, 7.427, 6.799], [7.027, 4.996, 0.784], [1.256, 9.288, 4.518], [4.572, 4.087, 1.539], [3.239, 9.959, 2.207], [1.672, 7.101, 6.557], [6.998, 7.931, 4.881], [8.749, 1.403, 8.137], [5.872, 9.617, 10.853], [4.475, 1.872, 6.929], [9.566, 1.001, 0.15], [1.365, 10.155, 10.85], [7.762, 8.079, 7.323], [2.607, 2.527, 5.044], [10.042, 8.993, 0.698], [9.856, 9.111, 6.657], [7.021, 7.609, 1.999], [1.338, 7.564, 2.005], [8.738, 2.174, 3.211], [2.712, 7.002, 9.959], [2.269, 4.253, 9.566], [4.917, 4.31, 9.654], [0.195, 0.191, 8.741], [3.85, 7.867, 4.427], [6.68, 1.587, 10.28], [4.627, 6.792, 0.946], [0.26, 10.924, 2.452], [1.85, 2.171, 2.703], [9.591, 3.784, 0.643], [4.198, 1.409, 1.594], [10.018, 5.962, 2.144], [1.783, 4.626, 1.439], [10.899, 1.35, 5.479], [1.644, 1.774, 10.844], [3.704, 9.847, 9.394], [0.505, 8.182, 8.847], [7.885, 0.179, 5.478], [8.495, 6.856, 10.285], [9.116, 9.094, 3.828], [3.95, 1.645, 9.476], [4.494, 4.735, 6.617], [10.469, 3.159, 9.225], [8.721, 9.642, 9.424], [4.514, 5.076, 3.951], [7.164, 2.795, 6.115], [5.32, 2.355, 4.071], [6.057, 10.422, 7.303], [3.859, 10.692, 5.088], [7.264, 4.893, 3.543], [5.981, 6.875, 9.261], [1.738, 5.726, 4.27], [7.243, 5.493, 6.707], [10.129, 5.888, 7.685], [1.95, 4.715, 6.96], [7.586, 10.272, 1.796], [2.005, 2.042, 7.758], [7.886, 4.226, 9.137], [10.823, 3.963, 4.039], [9.831, 3.657, 6.462], [9.899, 6.647, 5.052], [0.247, 5.834, 10.438]], "Zr": [[2.232, 0.324, 9.16], [1.98, 0.52, 1.521], [5.94, 5.847, 2.245], [0.734, 3.577, 10.777], [0.208, 5.327, 5.705], [8.585, 2.362, 9.878], [3.53, 3.477, 7.923], [3.784, 3.088, 3.236], [3.349, 6.188, 5.573]]}}, "structure_relaxed_by_dft": {"cubic_cell_side_angstrom": 10.9, "positions_angstrom": {"Ga": [[8.647, 4.619, 7.49], [0.901, 2.405, 4.261], [6.575, 5.295, 9.972], [6.286, 6.873, 7.422], [0.963, 5.796, 2.572], [9.461, 5.673, 0.333], [7.313, 8.94, 3.298], [8.715, 7.978, 5.47], [10.294, 10.365, 10.222], [2.95, 1.03, 6.149], [2.946, 9.346, 3.911]], "In": [[0.966, 9.04, 6.615], [10.838, 8.78, 2.904], [9.004, 4.197, 2.782], [4.484, 8.098, 10.186], [9.199, 0.519, 2.162], [8.225, 10.338, 7.392], [1.305, 6.084, 8.495], [5.454, 0.152, 9.138], [3.379, 5.313, 0.169], [6.119, 4.294, 5.253], [5.336, 10.58, 1.84], [5.264, 9.019, 5.586], [8.867, 2.002, 5.265], [5.951, 1.061, 5.567], [10.835, 1.948, 7.53], [1.011, 7.952, 10.886], [5.025, 2.651, 0.075], [9.389, 7.697, 8.508], [7.824, 8.684, 0.298]], "O": [[5.902, 10.09, 3.77], [2.295, 10.48, 7.171], [4.663, 7.418, 6.8], [7.051, 5.006, 0.83], [1.232, 9.218, 4.506], [4.591, 4.104, 1.541], [3.258, 9.92, 2.172], [1.638, 7.062, 6.521], [6.931, 7.876, 4.841], [8.733, 1.402, 8.132], [5.857, 9.616, 10.826], [4.481, 1.866, 6.886], [9.576, 0.998, 0.163], [1.358, 10.115, 10.814], [7.708, 8.059, 7.289], [2.604, 2.545, 5.017], [10.004, 8.945, 0.712], [9.818, 9.067, 6.641], [6.984, 7.626, 1.99], [1.358, 7.546, 2.008], [8.691, 2.183, 3.193], [2.705, 6.991, 9.923], [2.271, 4.234, 9.547], [4.922, 4.319, 9.639], [0.201, 0.166, 8.685], [3.858, 7.832, 4.392], [6.683, 1.586, 10.29], [4.61, 6.8, 0.961], [0.274, 10.882, 2.455], [1.831, 2.175, 2.669], [9.574, 3.757, 0.651], [4.176, 1.428, 1.6], [9.99, 5.966, 2.135], [1.807, 4.597, 1.449], [10.883, 1.322, 5.451], [1.661, 1.758, 10.803], [3.703, 9.843, 9.387], [0.495, 8.155, 8.826], [7.891, 0.176, 5.454], [8.44, 6.829, 10.24], [9.082, 9.071, 3.844], [3.967, 1.662, 9.441], [4.495, 4.731, 6.606], [10.461, 3.152, 9.2], [8.689, 9.615, 9.401], [4.495, 5.085, 3.935], [7.157, 2.77, 6.113], [5.309, 2.382, 4.051], [6.039, 10.386, 7.264], [3.818, 10.659, 5.038], [7.241, 4.906, 3.565], [5.949, 6.879, 9.253], [1.745, 5.676, 4.256], [7.223, 5.473, 6.691], [10.1, 5.862, 7.663], [1.95, 4.687, 6.947], [7.561, 10.273, 1.79], [2.013, 2.027, 7.724], [7.877, 4.216, 9.139], [10.782, 3.955, 4.008], [9.822, 3.634, 6.437], [9.85, 6.602, 5.016], [0.248, 5.81, 10.424]], "Zr": [[2.239, 0.321, 9.128], [1.981, 0.509, 1.51], [5.909, 5.867, 2.286], [0.742, 3.557, 10.766], [0.206, 5.308, 5.69], [8.576, 2.359, 9.882], [3.541, 3.465, 7.907], [3.758, 3.103, 3.206], [3.339, 6.17, 5.561]]}}, "run_times": ["melt and quench on the learned potential PET-MAD-S 1.6 (with VASP's single points, to correct its pressure), 6 runs (99 to 102 atoms): 2,902 to 4,766 s each on 16 vCPUs (AMD EPYC).", "r²SCAN+rVV10 relaxation in VASP, 6 runs (99 to 102 atoms): 2,574 to 8,181 s each on 16 vCPUs (AMD EPYC, Intel Xeon).", "r²SCAN response to a field in VASP, 4 runs (99 to 102 atoms): 1,965 to 3,353 s each on 16 vCPUs (AMD EPYC).", "r²SCAN+rVV10 force constants in VASP, 4 runs (99 to 102 atoms): 1,801 to 3,160 s each on 16 vCPUs (AMD EPYC).", "r²SCAN+rVV10 elastic constants in VASP, 6 runs (99 to 102 atoms): 2,610 to 3,713 s each on 16 vCPUs (AMD EPYC).", "HSE06 levels in VASP, 4 runs (99 to 102 atoms): 355 to 460 s each on 16 vCPUs (AMD EPYC).", "r²SCAN optical spectrum in VASP, 4 runs (99 to 102 atoms): 1,709 to 4,287 s each on 16 vCPUs (AMD EPYC, Intel Xeon)."]}